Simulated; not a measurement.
{"formula": "Mg6Au2Al", "space_group": "Immm", "property": "Mössbauer parameters", "of": {"nucleus": "197Au"}, "method": {"name": "r²SCAN", "program": "dft", "known_error": "Those of linear gold(I) were 11 to 38% too small, and those of square-planar gold(III) up to 1.9 mm/s off, most of all where the measured one is near zero."}, "notes": ["Spin–orbit coupling is left out, which can move the gradients at and beside Au. In our tests it moved some heavy elements' by next to nothing, and Bi's in Bi₂Se₃ by over half.", "Where the asymmetry is near 1, the signs and Vzz's axis say little.", "The line was fitted to shifts from −1.47 to +2.45 mm/s, so one outside that range may be further off."], "caution": "Some of these results are doubtful; see the notes after them.", "values": {"sites": {"Au1": {"isomer_shift_mm_per_s": null, "quadrupole_splitting_mm_per_s": -1.74, "Vzz_1e21_V_per_m2": -14.7, "asymmetry": 0.85, "Vzz_axis": "along b"}, "Au2": {"isomer_shift_mm_per_s": null, "quadrupole_splitting_mm_per_s": 0.56, "Vzz_1e21_V_per_m2": 4.94, "asymmetry": 0.66, "Vzz_axis": "along b"}}}, "structure": {"cell": {"a": 8.441, "b": 8.65, "c": 10.174}, "sites": [["Mg", "8l", 0, 0.1924, 0.1533], ["Mg", "8m", 0.3068, 0, 0.2516], ["Mg", "8n", 0.3093, 0.3017, 0], ["Au", "4e", 0.1993, 0, 0], ["Au", "4i", 0, 0, 0.3576], ["Al", "2b", 0, 0.5, 0.5], ["Al", "2d", 0.5, 0, 0.5]], "relaxed_in": "r²SCAN", "starting_structure": "a guess, made by putting other elements into a known structure and scaling its cell"}, "ground_state": {"method": "r²SCAN", "program": "dft", "energy_above_hull_meV_per_atom": 67, "magnetic_order": "none"}, "notes_on_the_results": {"notes": ["The parameters are for atoms at rest. Velocities are for the γ ray of 77.3 keV. The splitting has the sign of eQVzz, for the ground level's tabulated quadrupole moment Q of +547 mb (Stone, IAEA, INDC(NDS)-0833, 2021). A site's number counts its element's sites in the structure's order.", "At Au1 the isomer shift comes out as +5.68 mm/s.", "At Au2 the isomer shift comes out as +5.66 mm/s.", "At Au2, a coarser mesh of k-points changes the quadrupole splitting by 0.08 mm/s.", "By Löwdin's projections in the DFT code, Au1's d orbitals hold 9.78 electrons, and dxy + dx²−y² − (dxz + dyz)/2 − dz² is −0.02, with z along the axis of Vzz; Au2's d orbitals hold 9.83 electrons, and dxy + dx²−y² − (dxz + dyz)/2 − dz² is −0.01, with z along the axis of Vzz. These counts move charge from anions to cations, so they compare only between sites with like neighbours, and to about 0.03 electron. A positive imbalance makes Vzz more positive, but uneven p orbitals, which aren't counted, often outweigh it.", "The isomer shift is against a source in Pt, from the density at the nucleus by a straight line that is fitted to the measured shifts of 12 sites. It misses those by nearly a fifth of their range, so the shift isn't given as a value."]}, "run_times": {"this_property": ["r²SCAN single point with electric field gradients (18 atoms, 8×8×8 k-mesh): 2.6 min on 4 vCPUs (Intel Xeon).", "r²SCAN single point with electric field gradients on a coarser k-mesh as a check (18 atoms, 256 k-points): 2.1 min on 4 vCPUs (Intel Xeon).", "r²SCAN single point (18 atoms, 256 k-points): 25 s on 16 vCPUs (Intel Xeon).", "Together these used 26 vCPU-minutes."]}}